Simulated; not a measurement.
{"molecule": "GeH2(CF3)", "what": "The cross section and rate for the ionisation of dihydrido(trifluoromethyl)germanium by electrons, with its polarisability, in the gas", "formula": "CH2F3Ge", "ligands": {"CF3": "trifluoromethyl"}, "about": "Each species is calculated as one molecule in vacuum, in its lowest form found. Molecules are chosen to fill series, and some have never been made.", "series": ["The ions of MH2(CF3), in the gas", "The ions of GeH2X, in the gas", "The ions of GeHₙ(CF3), in the gas"], "method": {"structure": "The lowest form found of the neutral, a doublet, from starts that the learned potential OrbMol-v2 proposed. It was relaxed in ωB97X-D3(BJ), in PySCF.", "cross_section": "The binary-encounter-Bethe (BEB) model of Kim and Rudd (Phys. Rev. A 50, 3954), a formula with no fitted constant, on the binding and kinetic energies of Hartree–Fock orbitals from PySCF 2.15.1. Those are in def2-TZVP. The level with the largest share (96%) of the orbital that ωB97X-D3(BJ)'s ion lacks is moved to ωB97M-V's vertical ionisation energy, as is any that lies above that, and the others keep Hartree–Fock's energies, which are often too deep. The rates depend strongly on those levels, so they're rougher than the peak. It's the total over all the ions that a collision gives, but leaves out excitation followed by autoionisation. Orbitals of like energies are listed together. Atoms beyond Ne have that basis uncontracted, and SBKJC core potentials, after Huo and Kim (Chem. Phys. Lett. 319, 576). Ionisation from those cores is left out.", "on_G₀W₀'s_levels": "The same sum, on ωB97X-D3(BJ)'s orbitals in that basis, with their binding energies from PySCF's G₀W₀ (density-fitted, by analytic continuation), and with no level moved. Each estimates a band of the photoelectron spectrum, without spin–orbit coupling, though beyond about 20 eV a real band often breaks up into satellites. Levels that DFT puts deeper than 40 eV only keep DFT's energies, and are marked so. A level's make-up is Löwdin's, in the free atoms' orbitals. Each spin has levels of its own, which only roughly stand for the ion's multiplets.", "dipole_and_polarisability": "ωB97M-V without its VV10 term, in PySCF, with all electrons in x2c-TZVPPall and diffuse functions. The polarisability is the electronic part alone, from the dipole in small static fields."}, "checks_against_measurements": ["On 13 measured peak cross sections of main-group molecules (etchants, CO2 and halides of Si, Ga, Ge and Sn), BEB on Hartree–Fock's levels is off by a mean of 1.54 Å² (20.6%), and it misses the limits that were set beforehand (20% in values, 50% in their differences, and 85% of those with the right sign). Its mean signed error is -9.8%, and its largest is 3.71 Å². Its differences between related molecules are 38% off, and 10 of the 11 that are clearly not zero have the right sign. On those 13, BEB on G₀W₀'s levels is off by 22.7%, and misses the limits too. On 7 more (alcohols, oxides of nitrogen and C2H2), which are too few to judge, the two are off by 12.5% and 20.6%, or 16.1% and 19.5% with a rough value for SiMe4.", "The rates, and the cross sections away from the peak, aren't checked.", "On 240 measured photoelectron bands up to 20 eV, of 50 small closed-shell molecules with no metal (matched in order), G₀W₀ is off by a mean of 0.24 eV (1.6%) and at most 1.0 eV, which passes the limit of 3% that was set beforehand. On 58 measured first bands of closed shells, many with heavy atoms, G₀W₀ is off by a mean of 0.15 eV (1.3%) and at most 0.5 eV, which passes the limit of 3% that was set beforehand. Radicals' aren't checked.", "On 16 measured polarisabilities (of hydrides, halides, three metallocenes and OsO4), ωB97M-V is off by a mean of 0.31 Å³ (3.6%), which passes the limit of 6% that was set beforehand, as do its trends. It had no case like this one, so this counts as unchecked."], "vertical_ionisation_energy_eV": {"ωB97M-V": 9.3, "PBE0-D3(BJ)": 9.34, "r²SCAN-D4": 9.4, "B2GP-PLYP-D3(BJ)": 9.34, "CCSD(T)": 9.38}, "Hartree–Fock_orbitals_[binding_eV,kinetic_eV,electrons]": [[10.0, 16.2, 1, "moved to the ionisation energy"], [13.0, 48.2, 1], [13.3, 48.1, 1], [13.5, 14.6, 1], [13.9, 14.7, 1], [17.5, 94.3, 2], [17.9, 90.7, 4], [18.6, 33.7, 1], [19.1, 84.3, 4], [19.6, 38.3, 1], [22.1, 75.6, 4], [22.4, 52.8, 1], [22.8, 46.3, 1], [26.2, 75.2, 2], [44.2, 105.4, 4], [46.7, 91.8, 2], [312.7, 436.5, 2], [716.5, 1013.4, 6]], "BEB_cross_section_Å²": {"10 eV": 0.0793, "12 eV": 0.308, "15 eV": 0.812, "20 eV": 1.96, "30 eV": 4.4, "50 eV": 6.8, "70 eV": 7.62, "100 eV": 7.81, "200 eV": 6.74, "500 eV": 4.27, "1000 eV": 2.68}, "its_peak": {"eV": 93, "Å²": 7.83}, "BEB_rate_coefficient_for_Maxwellian_electrons_m³_per_s": {"kT = 2 eV": {"value": 1.6e-16, "with_the_methods'_highest_and_lowest_ionisation_energies": [1.5e-16, 1.6e-16]}, "kT = 3 eV": {"value": 1.2e-15, "with_the_methods'_highest_and_lowest_ionisation_energies": [1.2e-15, 1.2e-15]}, "kT = 5 eV": {"value": 7.8e-15, "with_the_methods'_highest_and_lowest_ionisation_energies": [7.7e-15, 7.8e-15]}, "kT = 10 eV": {"value": 4.4e-14, "with_the_methods'_highest_and_lowest_ionisation_energies": [4.4e-14, 4.4e-14]}}, "on_G₀W₀'s_levels": {"G₀W₀_levels_[binding_eV,kinetic_eV,electrons,make-up]": [[9.5, 18.1, 1, "73% Ge 4p"], [12.1, 54.9, 1, "38% F 2p, 23% Ge 4p"], [12.4, 54.2, 1, "38% F 2p, 23% Ge 4p"], [13.0, 16.7, 1, "56% H 1s, 38% Ge 4p"], [13.4, 17.3, 1, "56% H 1s, 37% Ge 4p"], [15.1, 96.4, 2, "100% F 2p"], [15.7, 90.6, 4, "97% F 2p"], [16.8, 85.1, 4, "99% F 2p"], [17.2, 39.8, 1, "38% F 2p, 27% Ge 4s"], [17.7, 44.5, 1, "43% F 2p, 24% Ge 4s"], [20.0, 77.3, 4, "75% F 2p"], [20.2, 38.8, 2, "34% F 2p, 26% C 2p"], [23.4, 76.1, 2, "49% F 2p, 21% C 2s"], [38.1, 105.8, 4, "83% F 2s"], [40.6, 90.1, 2, "69% F 2s"], [286.2, 436.0, 2, "100% C 1s", "DFT's"], [674.7, 1012.8, 6, "100% F 1s", "DFT's"]], "BEB_cross_section_Å²": {"10 eV": 0.0531, "12 eV": 0.262, "15 eV": 0.862, "20 eV": 2.38, "30 eV": 5.25, "50 eV": 7.9, "70 eV": 8.77, "100 eV": 8.94, "200 eV": 7.65, "500 eV": 4.81, "1000 eV": 3.01}, "its_peak": {"eV": 90, "Å²": 8.96}, "BEB_rate_coefficient_for_Maxwellian_electrons_m³_per_s": {"kT = 2 eV": 1.6e-16, "kT = 3 eV": 1.3e-15, "kT = 5 eV": 9e-15, "kT = 10 eV": 5.2e-14}, "agreement": "Its first level, at 9.47 eV, is 2% above ωB97M-V's vertical ionisation energy. Its peak is 15% above that on Hartree–Fock's levels, and its rate at kT = 3 eV is 9% above theirs."}, "in_ωB97M-V": {"dipole_moment_D": 2.25, "mean_polarisability_Å³": 7.4}, "atoms_in_ωB97X-D3(BJ)_Å": "Ge 0.000 0.000 0.000; H 1.309 0.769 0.230; H 0.226 -1.501 -0.235; F -2.308 -0.425 1.546; C -1.112 0.188 1.665; F -0.499 -0.358 2.741; F -1.356 1.479 1.968", "run_times": ["ωB97X-D3(BJ) relaxations of a neutral species, with its vibrations, and its single points in four functionals and with spin–orbit coupling, and its ions at that structure, its Hartree–Fock orbitals and its dipole in small fields, in PySCF (7 atoms): 396 s on 4 vCPUs (AMD EPYC).", "ωB97X-D3(BJ) single points of a neutral and its cation, with the neutral's Hartree–Fock orbitals and G0W0 levels, in PySCF (7 atoms): 69 s on 4 vCPUs (Intel Xeon)."]}